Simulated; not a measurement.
{"formula": "Ag3AsO4", "space_group": "P-43n", "property": "lattice thermal conductivity", "of": {"temperature_K": 300}, "method": {"name": "harmonic phonons by finite displacements in r²SCAN", "program": "Our DFT code for the forces and phonopy 4.13 for the interpolation, with our own scripts for the force constants and sums", "known_error": "In our tests of r²SCAN, 11 of 136 crystals with a measured structure had an imaginary mode, and in 7 crystals whose lowest mode was at 20i to 73i cm⁻¹, VASP's lay within 9 cm⁻¹ of it."}, "notes": ["The electrons are smeared by 0.15 eV, which weakens any anomaly that comes from the Fermi surface.", "In a metal an imaginary mode can depend on the functional: in our test on a compound without moments, one of about 70i cm⁻¹ in r²SCAN was a real 75 in PBEsol.", "The k-points can move a metal's low modes far: in our tests a denser mesh raised one by half in one metal, and made a large imaginary one real in another.", "The remaining notes are on the crystal's structure and ground state.", "A real form can lie above another if it is made at high pressure or temperature. DFT can also misrank two forms, as r²SCAN puts rutile above anatase, and hcp Co above bcc.", "r²SCAN puts Cu's and Ag's filled d levels too high, so such a compound's gap is typically 0.8 to 1.5 eV too narrow, and can close."], "caution": "Some of these results are doubtful; see the notes after them.", "values": {"conductivity_W_per_m_K": null}, "structure": {"cell": {"a": 6.139}, "sites": [["Ag", "6c", 0.25, 0.5, 0], ["As", "2a", 0, 0, 0], ["O", "8e", 0.1601, 0.1601, 0.1601]], "relaxed_in": "r²SCAN", "starting_structure": "a calculated one from the Materials Project"}, "ground_state": {"method": "r²SCAN", "program": "our DFT code", "energy_above_hull_meV_per_atom": 9, "magnetic_order": "none"}, "notes_on_the_results": {"notes": ["No conductivity was calculated, since the Boltzmann equation needs every phonon to be real.", "There are imaginary modes at 3 of the 4 wavevectors that were calculated. The lowest calculated mode is 28i cm⁻¹ at Γ. It has 86% of its kinetic energy on Ag. Ag moves furthest. So the crystal, as calculated, would distort at 0 K, unless zero-point motion prevents it. Heat can make such a structure stable, which harmonic phonons can't show.", "The remaining notes are on the crystal's structure and ground state.", "The crystal lies 9 meV per atom above another structure of this formula, one built by analogy with a form of Ag₃VO₄, in space group C2/c."]}, "run_times": {"this_property": ["Our DFT code, r²SCAN single point, 2 runs (16 atoms): 13 s (432 k-points) and 22 s (6×6×6 k-mesh) on 4 vCPUs (AMD EPYC).", "Our DFT code, r²SCAN single point, 42 runs: from 14 s (16 atoms, 6×6×6 k-mesh) to 2.2 min (32 atoms, 216 k-points) on 16 vCPUs, summing to 42 min.", "phonopy, phonon spectrum and thermal properties from given force constants (16 atoms): 2 s on 4 vCPUs (AMD EPYC).", "phonopy, phonon density of states from given force constants (16 atoms): 1 s on 4 vCPUs (AMD EPYC).", "Together these used 11 vCPU-hours."]}}